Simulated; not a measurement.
{"formula": "Y4BiPTe2", "space_group": "P2/m", "property": "optical response and colour of a metal", "method": {"name": "r²SCAN+rVV10", "program": "dft", "known_error": "In our tests on 21 metals, its reflectance near 633 nm missed the measured one by 4 percentage points in the median, but by 19 to 28 in copper, TiN and AuAl₂, and in an earlier test by 38 in VN."}, "notes": ["The spectrum is that of independent particles, without local fields or spin–orbit coupling. The free electrons' damping isn't calculated, but taken as 0.1 eV. The transitions between bands are smeared by 0.1 eV, and their lifetimes, which would smooth peaks and dips, are left out.", "A reflectance is a flat surface's at normal incidence, and the colour is that of its mirror reflection in daylight. They and ε are means over polarisations. The film is free-standing and has that mean ε, and the sunlight is AM1.5G. The sphere is far smaller than the wavelength, and a value for a range is a mean over photon energy.", "The lowest plasmon is taken as the first energy at which ε₁ rises through zero with an ε₂ under 2, or under 5 if that zero is sharp. The strongest peak of energy loss can lie far higher. Over 8 eV ε₁ often grazes zero, so the plasmon can be many eV wide, and another zero could have counted. Its energy hasn't been tested against measurement."], "structure": {"cell": {"a": 7.464, "b": 4.253, "c": 7.456, "beta": 109}, "sites": [["Y", "2m", 0.2188, 0, 0.7201], ["Y", "2n", 0.2303, 0.5, 0.2662], ["Bi", "1a", 0, 0, 0], ["P", "1f", 0, 0.5, 0.5], ["Te", "1e", 0.5, 0.5, 0], ["Te", "1g", 0.5, 0, 0.5]], "relaxed_in": "r²SCAN+rVV10", "starting_structure": "a calculated one from the Alexandria database"}, "values": {"unscreened_plasma_energy_of_free_electrons_eV": 3.43, "least_unscreened_plasma_energy_over_polarisations_eV": 3.0, "polarisation_of_plasmon_and_onset": "in the direction in which the crystal conducts best", "lowest_plasmon_eV": 15.71, "interband_onset_eV": null, "reflectance_percent": {"450 nm": 30, "550 nm": 30, "633 nm": 28, "650 nm": 28}, "permittivity_at_633_nm": {"ε1": 6.5, "ε2": 6.2}, "interband_ε2": {"0.5 eV": 14, "0.75 eV": 5.9, "1 eV": 5.1, "1.25 eV": 5.7, "1.5 eV": 5.8, "2 eV": 6.2, "3 eV": 7.2, "5 eV": 9.5}, "colour_CIELAB": {"L*": 61, "a*": -1, "b*": -1, "C*": 2}, "sunlight_absorbed_by_an_opaque_piece_percent": 63, "daylight_through_a_10_nm_film_percent": 50, "width_of_hyperbolic_range_eV": 0.0, "absorption_of_a_small_sphere_in_water_um2_per_um3": {"400 to 700 nm": 12, "700 to 1350 nm": 12}, "mean_interband_ε2_from_800_to_2500_nm": 6.3}, "ground_state": {"method": "r²SCAN+rVV10", "program": "dft", "energy_above_hull_meV_per_atom": 42, "magnetic_order": "none"}, "notes_on_the_results": {"notes": ["The free electrons' plasma energy is 3.43 eV (3.9 along b, 3.4 at 14° from a and 3.0 at 33° from c). The plasmon is given for light polarised in the direction in which the crystal conducts best. That polarisation's ε₁ first rises through zero at 1.34 eV, but with an ε₂ of 4.0 that is too damped to count as a plasmon. With such a loss a zero counts only if its width is under a fifth of its energy, and this one's width is 0.41 eV. The lowest zero that is sharp, or has little loss, is the plasmon at 15.71 eV.", "Up to 8 eV, the mean ε₂ of the transitions between bands has a local peak of 10 at 4.3 eV. For light polarised in the direction in which the crystal conducts best, the ε₂ of the transitions between bands is already over 1 at 0.3 eV, the lowest energy that is looked at, so no onset is given. A clear window, in which it stays under 1 just above the plasmon, is looked for only where the plasmon lies under 5 eV.", "At 633 nm, depending on the polarisation, the reflectance runs from 26 to 32%, a contrast of 6 points.", "Between 0.5 and 5 eV, a small sphere of it in water absorbs with its most prominent peak at 1.15 eV, where its cross-section for each volume is 16 μm² per μm³ and ε is −3.6 + 4.6i for the polarisation that absorbs most. By 5 eV that cross-section has risen further, to 42. The sphere's plasmon needs ε₁ near −3.5 and a small ε₂.", "From 0.86 eV to 1.34 eV, ε₁ is negative for one polarisation and positive for another, and that is the widest of several such stretches. But to count as hyperbolic it has to be larger in size than ε₂ in both, and no such range is 0.05 eV wide. Within that stretch it comes nearest at 1.08 eV, where ε is −5.7 + 4.6i along b and 6.2 + 8.6i nearly perpendicular to the ab plane."]}, "run_times": {"this_property": ["r²SCAN+rVV10 single point with independent-particle optics (8 atoms, 250 k-points, 131 bands, k·p interpolation between the k-points): 39 s on 16 vCPUs (AMD EPYC)."]}}